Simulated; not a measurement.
{"formula": "LiZnP", "space_group": "F-43m", "property": "refractive index and optical absorption", "method": {"name": "r²SCAN by independent particles, moved to HSE06's gap, without excitons, local fields, phonons or spin–orbit coupling", "program": "dft", "known_error": "In our tests on 54 crystals with direct gaps over 1.2 eV, it missed the refractive index measured below the gap by 3% on average, while Abbe numbers were about a quarter too high, and absorption near the edge was often only half the measured."}, "notes": ["The onsets share the error of HSE06's gap. In our tests on 150 semiconductors to which it gave 1 to 4 eV, HSE06 missed the measured gap by 0.3 eV on average, and was up to about 1 eV too narrow in ionic ones.", "The remaining notes are on the crystal's structure and ground state.", "The gap in r²SCAN is typically 20 to 30% too narrow, by our tests."], "caution": "Some of these results are doubtful; see the notes after them.", "values": {"refractive_index_at_long_wavelengths": 2.9, "electronic_permittivity": 8.41, "refractive_index_at_589_nm": 3.18, "abbe_number": null, "onset_of_direct_absorption_at_1_per_μm_eV": 2.62, "onset_above_band_gap_eV": 0.73, "onset_of_direct_absorption_at_10_per_μm_eV": 3.18, "direct_absorption_at_589_nm_per_μm": 0, "efficiency_of_an_ideal_solar_cell_0.5_μm_thick_by_direct_absorption_percent": 6.8}, "structure": {"cell": {"a": 5.705}, "sites": [["Li", "4a", 0, 0, 0], ["Zn", "4b", 0.5, 0.5, 0.5], ["P", "4c", 0.25, 0.25, 0.25]], "relaxed_in": "r²SCAN", "starting_structure": "a measured one from the Crystallography Open Database"}, "ground_state": {"method": "r²SCAN", "program": "dft", "energy_above_hull_meV_per_atom": 0, "magnetic_order": "none"}, "notes_on_the_results": {"notes": ["Every transition is moved up by 0.42 eV, which makes the least direct gap 2.59 eV, as in HSE06. The band gap in HSE06 is 1.88 eV, and without phonons nothing is absorbed between the two.", "The transition across r²SCAN's least direct gap, at Γ, is allowed: its Kane energy 2|p|²/m is 12.11 eV, as a mean over polarisations. That is summed over the 3 transitions within about 0.03 eV of the lowest.", "Up to 10 eV, the mean ε₂, smoothed, has a peak of 29 at 5.2 eV.", "The index rises by 0.3004 from 656 to 486 nm, for an Abbe number of 7.3, which doesn't count, since the crystal absorbs at or near those wavelengths.", "Sunlight (AM1.5G) offers 17.4 mA/cm² above the band gap of 1.88 eV, of which a film 500 nm thick on a mirror, with no reflection at its front, absorbs 4.7 by direct transitions. With only the radiative loss of a perfect absorber with that gap, a film's efficiency would be 6.8%. With so indirect a gap a real film also absorbs with a phonon's help, as silicon does, and could be far more efficient.", "The remaining notes are on the crystal's structure and ground state.", "Learned potentials relaxed some other structures of this formula and put them higher, and DFT didn't calculate them, so one may still be lower."]}, "run_times": {"this_property": ["HSE06 single point (3 atoms, 6×6×6 k-mesh): 4 s on 16 vCPUs (AMD EPYC).", "r²SCAN single point with independent-particle optics, 2 runs (3 atoms, 7×7×7 k-mesh): 2 s (1 k-point for the optics, 6 empty bands) and 4 s (11 empty bands) on 4 vCPUs (AMD EPYC).", "Together these used 88 vCPU-seconds."]}}